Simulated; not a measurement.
{"formula": "Li4NiCo3(PO4)4", "space_group": "Pm", "property": "relaxed structure and formation energy", "method": {"name": "r²SCAN+U (U = 2.4 eV on Ni and 2.3 eV on Co)", "program": "dft", "known_error": "On oxides and halides with a U in our tests, it missed measured formation enthalpies by 0.03 eV per atom and volumes by 1% on average. Its competing phases and elements may have used any of our builds. Put on one zero, their energies agreed within 0.13 meV per atom in nine of ten, but about one magnetic run in fifty ended in another state."}, "notes": ["A learned potential took the relaxation's first steps, and DFT finished it. No distortion of lower symmetry was looked for, except any that an order of spins or orbitals brings, so the crystal may be unstable against one.", "The hull is built from a list of measured and predicted phases of these elements, in the same method. Most of those were relaxed by a learned potential and then loosely by DFT, which in a few left the potential's cell as it was.", "The energies of the metals with a U, and of O₂, F₂ and Cl₂, each have a shift that is fitted to measured formation enthalpies.", "A label such as Li1 counts that element's sites, in the structure's order.", "The formation energy is relative to bcc Li, Ni's fitted energy, Co's fitted energy, black P (measured enthalpies usually start from red P or else from white P, which lies higher) and O₂'s fitted energy.", "In our tests on oxides, the gap in r²SCAN with a U missed measured ones by 0.5 eV on average, and was about as often too wide as too narrow.", "r²SCAN+U can choose the wrong magnetic order, or give one to a crystal that really has none."], "caution": "Some of these results are doubtful; see the notes after them.", "structure": {"cell": {"a": 4.697, "b": 5.908, "c": 10.141, "beta": 90.03}, "sites": [["Li", "2c", 0, 0.2489, 0], ["Li", "2c", 0.4994, 0.2508, 0.4984], ["Ni", "1a", 0.5185, 0, 0.2211], ["Co", "1a", 0.9814, 0, 0.7185], ["Co", "1b", 0.0211, 0.5, 0.2773], ["Co", "1b", 0.4793, 0.5, 0.78], ["P", "1a", 0.0848, 0, 0.401], ["P", "1a", 0.4181, 0, 0.9059], ["P", "1b", 0.5847, 0.5, 0.0926], ["P", "1b", 0.9162, 0.5, 0.5928], ["O", "1a", 0.2056, 0, 0.5423], ["O", "1a", 0.2966, 0, 0.0473], ["O", "1a", 0.7415, 0, 0.9013], ["O", "1a", 0.7605, 0, 0.3972], ["O", "1b", 0.24, 0.5, 0.5959], ["O", "1b", 0.261, 0.5, 0.0953], ["O", "1b", 0.7091, 0.5, 0.9518], ["O", "1b", 0.7934, 0.5, 0.4517], ["O", "2c", 0.2247, 0.2059, 0.3297], ["O", "2c", 0.2785, 0.2058, 0.8341], ["O", "2c", 0.7225, 0.2926, 0.1633], ["O", "2c", 0.7782, 0.2934, 0.6639]], "relaxed_in": "r²SCAN+U (U = 2.4 eV on Ni and 2.3 eV on Co)", "before_relaxation": {"source": "a calculated one from the Materials Project", "space_group": "Pm", "cell": {"a": 4.746, "b": 5.965, "c": 10.232, "beta": 90.04}, "sites": [["Li", "2c", 0, 0.2507, 0], ["Li", "2c", 0.4999, 0.2506, 0.4983], ["Ni", "1a", 0.5199, 0, 0.2222], ["Co", "1a", 0.9781, 0, 0.7203], ["Co", "1b", 0.0218, 0.5, 0.277], ["Co", "1b", 0.4744, 0.5, 0.7762], ["P", "1a", 0.0865, 0, 0.4034], ["P", "1a", 0.4163, 0, 0.9066], ["P", "1b", 0.5851, 0.5, 0.0929], ["P", "1b", 0.9133, 0.5, 0.5921], ["O", "1a", 0.2042, 0, 0.5455], ["O", "1a", 0.2971, 0, 0.048], ["O", "1a", 0.7391, 0, 0.9005], ["O", "1a", 0.7631, 0, 0.3981], ["O", "1b", 0.2367, 0.5, 0.5968], ["O", "1b", 0.262, 0.5, 0.0972], ["O", "1b", 0.7059, 0.5, 0.9515], ["O", "1b", 0.7939, 0.5, 0.451], ["O", "2c", 0.2276, 0.206, 0.3326], ["O", "2c", 0.2769, 0.2059, 0.8349], ["O", "2c", 0.7245, 0.2932, 0.1637], ["O", "2c", 0.7744, 0.2936, 0.6636]]}}, "values": {"formation_energy_eV_per_atom": -2.277, "energy_above_hull_meV_per_atom": 0, "band_gap_eV": 3.39, "gap_is_direct": true, "least_direct_gap_eV": 3.39, "density_g_per_cm3": 3.79, "volume_Å3_per_atom": 10.05, "magnetic_order": "ferrimagnetic", "kind_of_order_is_decided_in_this_method": true, "net_moment_μB_per_formula_unit": 1.0, "dimensions_of_bonding": 3, "is_polar": true, "nearest_neighbours_Å": {"P–O": 1.52, "Co–O": 2.05, "Ni–O": 2.05, "Li–O": 2.07}, "neighbours": {"Li1 and Li2": "6 O at 2.07 to 2.18 Å [LiO₆ octahedron, angles 72 to 109°]", "Ni": "6 O at 2.05 to 2.14 Å [NiO₆ octahedron, angles 69 to 114°]", "Co1, Co2 and Co3": "6 O at 2.05 to 2.20 Å [CoO₆ octahedron, angles 67 to 116°]", "P1, P2, P3 and P4": "4 O at 1.52 to 1.56 Å", "O1, O3, O5, O6, O7 and O8": "1 P at 1.52 to 1.54 Å, 2 Li at 2.07 to 2.15 Å and 1 Co at 2.05 to 2.18 Å", "O2 and O4": "1 P at 1.52 to 1.54 Å, 1 Ni at 2.05 to 2.12 Å and 2 Li at 2.08 to 2.18 Å", "O9 and O11": "1 P at 1.56 Å, 1 Co at 2.05 to 2.19 Å, 1 Ni at 2.06 to 2.14 Å and 1 Li at 2.12 to 2.16 Å", "O10 and O12": "1 P at 1.56 Å, 2 Co at 2.05 to 2.20 Å and 1 Li at 2.14 to 2.15 Å"}, "shortest_distances_of_other_pairs_Å": {"Li–Li": 2.94, "Li–Ni": 3.18, "Li–Co": 3.18, "Ni–Co": 3.81, "Co–Co": 3.82}, "lowest_mixture_of_other_formulas": [{"formula": "LiCoPO4", "space_group": "Pnma", "share_of_atoms": 0.667, "formation_energy_eV_per_atom": -2.282, "structure_is_from": "the Materials Project"}, {"formula": "Li4Ni3Co(PO4)4", "space_group": "Pm", "share_of_atoms": 0.333, "formation_energy_eV_per_atom": -2.268, "structure_is_from": "the Materials Project"}], "energy_above_that_mixture_meV_per_atom": 0}, "notes_on_the_results": {"notes": ["Through its 6 O, Li1 shares edges with 2 Li, 2 Co and 2 P, and corners with 2 Ni, 2 Co and 2 P. Through its 6 O, Li2 shares edges with 2 Li, 1 Ni, 1 Co and 2 P, and corners with 4 Co and 2 P. Through its 6 O, Ni shares edges with 2 Li and 1 P, and corners with 4 Li, 4 Co and 4 P. Through their 6 O, Co1 and Co3 each share edges with 2 Li and 1 P, and corners with 4 Li, 4 Co (Co–O–Co 128°) and 4 P. Through its 6 O, Co2 shares edges with 2 Li and 1 P, and corners with 4 Li, 4 Ni and 4 P. Through its 4 O, each P shares edges with 2 Li, 0 to 1 Ni and 0 to 1 Co, and corners with 2 Li, 0 to 2 Ni and 2 to 4 Co.", "No other structure of this formula was found to lie lower.", "Occupations of the d shells' natural orbitals, out of 1 for each spin, with U = 2.3 eV on Co and 2.4 eV on Ni: Ni, majority 1.00 × 5 and minority 1.00 × 3, 0.12 × 2; Co1, majority 1.00 × 5 and minority 1.00, 0.99, 0.10 × 2, 0.04; Co2, majority 1.00 × 5 and minority 1.00, 0.99, 0.10 × 2, 0.04; Co3, majority 1.00 × 4, 0.99 and minority 1.00, 0.99, 0.10, 0.09, 0.04.", "The electrons with a U may settle in several states, and this is the lowest that a search found in this cell.", "The band gap is direct, at Γ. Both edges of the gap belong to the minority spin."]}, "run_times": {"relaxation_and_ground_state": ["The learned potential PET-OMat, first guess at the structure, which DFT may not use (28 atoms): 14 s on 4 vCPUs (AMD EPYC).", "r²SCAN+U single point, 41 runs (spin-polarised): from 14 s (28 atoms, 36 k-points, light settings) to 2.2 min (56 atoms, 64 k-points) on 16 vCPUs, summing to 21 min.", "r²SCAN+U single point, 5 runs (28 atoms, light settings): from 20 s (36 k-points) to 63 s (32 k-points, spin-polarised) on 4 vCPUs (Intel Xeon), summing to 3.2 min.", "r²SCAN+U search for the lowest filling of the orbitals, 2 runs (28 atoms, 12 k-points, spin-polarised, light settings): 60 s to 13 min each on 4 vCPUs (Intel Xeon).", "r²SCAN+U relaxation (28 atoms, 36 k-points, spin-polarised, 6 steps): 36 s on 16 vCPUs (Intel Xeon).", "r²SCAN+U single point with band energies, 2 runs (28 atoms, 128 k-points, spin-polarised): 48 s (bands at 5 k-points) and 84 s (bands at 93 k-points) on 16 vCPUs (Intel Xeon).", "Together these used 7.5 vCPU-hours."]}}